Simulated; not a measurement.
{"formula": "ZrCoBi", "space_group": "F-43m", "property": "surface energy and band edges", "of": {"face": "(1 0 0)", "termination": "half a plane of Co, with ZrBi at 1.55 Å beneath it as cut"}, "method": {"name": "r²SCAN on a slab, with HSE06 for the band edges that are marked so", "program": "dft", "known_error": "In our tests on ten faces, ionisation energies were on average 0.4 eV off in HSE06 and 0.8 in r²SCAN, and up to 1.1 and 1.7 too low (MgO), and seven faces' affinities 0.3 and 0.4 eV off on average, and up to 0.9 and 1.2; the surface energy is untested."}, "notes": ["The slab has no spin, so any moment that Co would take up at the face is left out.", "The band edges are the crystal's own, and leave out the face's states in the gap.", "The cut leaves half of one plane on each side, and a face that ends in a whole plane can have very different values.", "The cut breaks 10.5 Co–Bi (2.68 Å), 10.5 Zr–Bi (3.09 Å) and 10.5 Zr–Co (2.68 Å) bonds per nm², for the two new faces together.", "The slab is bare and stoichiometric. A learned potential (PET-OMat) chose its cut and starting positions, from which r²SCAN relaxed it, with its middle held. A reconstruction may have been missed."], "caution": "Some of these results are doubtful; see the notes after them.", "values": {"surface_energy_J_per_m2": 1.71, "ionisation_energy_eV": 4.11, "electron_affinity_eV": 2.97, "ionisation_energy_hse06_eV": 4.16, "electron_affinity_hse06_eV": 2.84, "gap_at_face_eV": 0.1, "filled_surface_states_above_valence_top_eV": 0.7, "empty_surface_states_below_conduction_bottom_eV": 0.33, "tensile_surface_stress_averaged_over_directions_N_per_m": 0.4, "outer_atoms_move_out_from_slab_middle_A": {"Co": -0.39}}, "structure": {"cell": {"a": 6.184}, "sites": [["Zr", "4a", 0, 0, 0], ["Co", "4c", 0.25, 0.25, 0.25], ["Bi", "4b", 0.5, 0.5, 0.5]], "relaxed_in": "r²SCAN", "starting_structure": "a calculated one from the Materials Project", "slab": {"atoms": 42, "thickness_A": 21.6, "surface_cell": {"a": 6.18, "b": 6.18, "gamma": 90.0}}}, "ground_state": {"method": "r²SCAN", "program": "dft", "energy_above_hull_meV_per_atom": 0, "magnetic_order": "none"}, "notes_on_the_results": {"notes": ["HSE06 was run on a mesh that is coarse for a slab with no gap, so its band edges are less sure.", "The values leave out spin–orbit coupling, which takes the crystal's gap from 1.14 to 1.11 eV, and can move both band edges.", "The remaining notes are on the crystal's structure and ground state.", "Spin–orbit coupling narrows the gap in r²SCAN little, if at all. In our tests on such compounds of Pb, Bi or Po, that gap was typically 20 to 30% narrower than HSE06's, which may itself be too wide."]}, "run_times": {"this_property": ["The learned potential PET-OMat, first guess at the structure, which DFT may not use (3 atoms): 7 s on 4 vCPUs (Intel Xeon).", "The learned potential PET-OMat, screening and relaxations of candidate slabs, 3 runs (at most 128 atoms): from 24 s (1 face) to 59 s (7 faces) on 16 vCPUs, summing to 1.9 min.", "r²SCAN relaxation in a fixed cell, 7 runs (cell with vacuum): from 15 s (12 atoms, 81 k-points, 4 steps) to 54 s (42 atoms, 36 k-points, 2 steps) on 16 vCPUs (AMD EPYC), summing to 3.5 min.", "r²SCAN relaxation in a fixed cell (12 atoms, 16 k-points, cell with vacuum, 4 steps): 20 s on 4 vCPUs (AMD EPYC).", "r²SCAN single point, 13 runs: from 6 s (3 atoms, 175 k-points) to 78 s (21 atoms, 35 k-points, cell with vacuum) on 4 vCPUs (AMD EPYC), summing to 7.6 min.", "r²SCAN single point, 6 runs (cell with vacuum): from 24 s (18 atoms, 169 k-points) to 77 s (42 atoms, 81 k-points) on 16 vCPUs (AMD EPYC), summing to 4.0 min.", "r²SCAN single point with band energies, 2 runs (cell with vacuum): 56 s (30 atoms, 35 k-points, bands at 26 k-points) and 99 s (42 atoms, 81 k-points, bands at 16 k-points) on 16 vCPUs (AMD EPYC).", "r²SCAN single point with band energies, 2 runs (3 atoms, bands at 1 k-point): 5 s (6×6×6 k-mesh) and 5 s (5×5×5 k-mesh) on 4 vCPUs (AMD EPYC).", "HSE06 single point with band energies (3 atoms, 6×6×6 k-mesh, bands at 2 k-points): 7 s on 16 vCPUs (AMD EPYC).", "HSE06 single point, 3 runs (cell with vacuum): from 2.8 min (12 atoms, 25 k-points) to 42 min (30 atoms, 16 k-points) on 16 vCPUs (AMD EPYC), summing to 51 min.", "Together these used 17 vCPU-hours.", "These runs were for 4 cuts of its faces together."]}}